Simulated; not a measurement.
{"formula": "La2NiSb2", "space_group": "P6_3/mmc", "property": "Bader charges", "method": {"name": "r²SCAN+rVV10, with Bader's analysis of the density", "program": "our DFT code", "known_error": "In our tests on over 100 crystals, our DFT code's and VASP's mean charges of an element differed by 0.01 e in the median, and by about 0.3 e at most, in perchlorates, where our DFT code's match a calculation with all the electrons."}, "notes": ["Sites are numbered by element in the order of the structure's list, and are given only where an element's atoms differ by 0.05 e or more.", "A Bader charge is not an oxidation state: in a salt it's usually smaller, and in an alloy it also counts how the atoms share the space.", "Our own script averages the atoms' charges, and gives any maximum of the density on a bond between two like atoms of a non-metal or metalloid to those atoms.", "Electrons between the atoms, as in an electride, count as an atom's unless the density has a maximum there.", "The values leave out spin–orbit coupling."], "structure": {"cell": {"a": 4.477, "c": 16.012}, "sites": [["La", "4f", "1/3", "2/3", 0.6211], ["Ni", "2b", 0, 0, 0.25], ["Sb", "2a", 0, 0, 0], ["Sb", "2c", "1/3", "2/3", 0.25]], "relaxed_in": "r²SCAN+rVV10", "starting_structure": "a calculated one from the Alexandria database"}, "values": {"mean_charges_e": {"La": 1.56, "Ni": -0.5, "Sb": -1.31}, "charges_of_unlike_sites_e": {"Sb1": -1.57, "Sb2": -1.04}, "mean_basin_volumes_Å3": {"La": 23.4, "Ni": 18.3, "Sb": 37.0}}, "ground_state": {"method": "r²SCAN+rVV10", "program": "our DFT code", "energy_above_hull_meV_per_atom": 45, "magnetic_order": "none"}, "run_times": {"this_property": ["Our DFT code, r²SCAN+rVV10 single point with Bader charges (10 atoms, 363 k-points): 34 s on 4 vCPUs (AMD EPYC)."]}}